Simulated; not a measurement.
{"formula": "Cs2Pt(CO3)2", "space_group": "C2/m", "property": "refractive index and optical absorption", "method": {"name": "r²SCAN by independent particles, moved to HSE06's gap, without excitons, local fields, phonons or spin–orbit coupling", "program": "dft", "known_error": "In our tests on 54 crystals with direct gaps over 1.2 eV, it missed the refractive index measured below the gap by 3% on average, while Abbe numbers were about a quarter too high, and absorption near the edge was often only half the measured."}, "notes": ["If p, d or f levels of Pt form a band edge, spin–orbit coupling mixes them, which can brighten a weak or forbidden transition, though not one that parity forbids, and can shrink the spread between polarisations.", "If this gap lies between the filled and the empty d levels of Pt, excitations within that shell can absorb light far below it.", "The onsets share the error of HSE06's gap. We have no test on such crystals, and in our tests on nine compounds of Pd, Pt or Ir without moments, none an oxide, fluoride or chloride, HSE06 missed the measured gap by 0.3 eV on average, either way.", "Coordinates of k are in the reciprocal axes of the conventional cell.", "The remaining notes are on the crystal's structure and ground state.", "In our tests on compounds of Rh, Ir, Pd, Pt or Au with oxygen or a halogen, the gap in r²SCAN was typically 30 to 50% narrower than HSE06's, which may itself be too wide."], "caution": "Some of these results are doubtful; see the notes after them.", "values": {"refractive_index_at_long_wavelengths": 1.7, "electronic_permittivity": 2.89, "refractive_index_at_589_nm": 1.72, "refractive_index_at_589_nm_by_polarisation": {"at 15° from c": 1.63, "at 12° from a": 1.72, "along b": 1.8}, "birefringence_at_long_wavelengths": 0.155, "birefringence_at_589_nm": 0.169, "abbe_number": 42, "onset_of_direct_absorption_at_1_per_μm_eV": 4.69, "onset_above_band_gap_eV": 1.51, "onset_of_direct_absorption_at_10_per_μm_eV": 6.01, "direct_absorption_at_589_nm_per_μm": 0, "efficiency_of_an_ideal_solar_cell_0.5_μm_thick_by_direct_absorption_percent": 0.1}, "structure": {"cell": {"a": 12.711, "b": 5.085, "c": 6.764, "beta": 116.55}, "sites": [["Cs", "4i", 0.1903, 0, 0.7021], ["Pt", "2a", 0, 0, 0], ["C", "4i", 0.4996, 0, 0.7934], ["O", "4i", 0.3944, 0, 0.1602], ["O", "8j", 0.0631, 0.2834, 0.2372]], "relaxed_in": "r²SCAN", "starting_structure": "a calculated one from the Alexandria database"}, "ground_state": {"method": "r²SCAN", "program": "dft", "energy_above_hull_meV_per_atom": 22, "magnetic_order": "none"}, "notes_on_the_results": {"notes": ["Every transition is moved up by 1.46 eV, which makes the least direct gap 3.19 eV, as in HSE06. That is also its band gap, to within 0.02 eV.", "The transition across r²SCAN's least direct gap, at the zone-boundary point k = (0.5, 0.5, 0), is forbidden or nearly so: its Kane energy 2|p|²/m is under 0.01 eV. The first transition at that point whose mean Kane energy is 1 eV or more lies 2.83 eV higher.", "Direct absorption that is under 1 per μm, but can still matter in a thick piece, begins at the least direct gap of 3.19 eV.", "Some polarisation reaches 1 per μm at 4.68 eV, but from 5.44 to 5.59 eV none does, and only at 5.63 eV do they all. The first polarisation lies along b and the last along b, 0° apart. In between, the strongest absorption falls back to 0.64 per μm, at 5.55 eV.", "Up to 10 eV, the mean ε₂, smoothed by 0.1 eV, has 5 peaks, of which the lowest in energy and the most prominent are 0.25 at 4.8 eV, 2.2 at 6.6 eV, 2.5 at 8.8 eV and 2.4 at 9.8 eV.", "Sunlight (AM1.5G) offers 1.1 mA/cm² above the band gap of 3.18 eV, of which a film 500 nm thick on a mirror, with no reflection at its front, absorbs 0.1. With only the radiative loss of a perfect absorber with that gap, a film's efficiency would be 0.1%.", "Spin–orbit coupling, which is left out, widens the least direct gap by 0.05 eV, and may move the onsets by as much.", "A weaker band lies below the main absorption, and the onset at 1 per μm may be either's."]}, "run_times": {"this_property": ["HSE06 single point with band energies (11 atoms, 48 k-points, bands at 5 k-points): 28 s on 16 vCPUs (Intel Xeon).", "r²SCAN single point with independent-particle optics (11 atoms, 100 k-points, 85 bands, k·p interpolation between the k-points): 69 s on 4 vCPUs (Intel Xeon).", "r²SCAN single point with independent-particle optics (11 atoms, 100 k-points, 1 k-point for the optics, 23 empty bands): 20 s on 4 vCPUs (Intel Xeon).", "Together these used 13 vCPU-minutes."]}}